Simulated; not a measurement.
{"formula": "Ca2Ni3Sn5", "space_group": "Ibam", "property": "Bader charges", "method": {"name": "r²SCAN, with Bader's analysis of the density", "program": "our DFT code", "known_error": "In our tests on over 100 crystals, our DFT code's and VASP's mean charges of an element differed by 0.01 e in the median, and by about 0.3 e at most, in perchlorates, where our DFT code's match a calculation with all the electrons."}, "notes": ["Sites are numbered by element in the order of the structure's list, and are given only where an element's atoms differ by 0.05 e or more.", "A Bader charge is not an oxidation state: in a salt it's usually smaller, and in an alloy it also counts how the atoms share the space.", "Our own script averages the atoms' charges, and gives any maximum of the density on a bond between two like atoms of a non-metal or metalloid to those atoms.", "Electrons between the atoms, as in an electride, count as an atom's unless the density has a maximum there.", "The values leave out spin–orbit coupling."], "structure": {"cell": {"a": 10.65, "b": 12.4, "c": 6.36}, "sites": [["Ca", "8j", 0.2352, 0.3519, 0], ["Ni", "4a", 0, 0, 0.25], ["Ni", "8j", 0.1082, 0.6353, 0], ["Sn", "4b", 0.5, 0, 0.25], ["Sn", "8g", 0, 0.2323, 0.25], ["Sn", "8j", 0.1652, 0.0859, 0]], "relaxed_in": "r²SCAN", "starting_structure": "a calculated one from the Alexandria database"}, "values": {"mean_charges_e": {"Ca": 1.38, "Ni": -0.57, "Sn": -0.21}, "charges_of_unlike_sites_e": {"Ni1": -0.35, "Ni2": -0.68, "Sn1": 0.01, "Sn2": -0.24, "Sn3": -0.29}, "mean_basin_volumes_Å3": {"Ca": 14.5, "Ni": 17.4, "Sn": 25.8}}, "ground_state": {"method": "r²SCAN", "program": "our DFT code", "energy_above_hull_meV_per_atom": 31, "magnetic_order": "none"}, "run_times": {"this_property": ["Our DFT code, r²SCAN single point with Bader charges (20 atoms, 256 k-points): 44 s on 16 vCPUs (Intel Xeon)."]}}